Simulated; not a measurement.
{"formula": "Y3BiO6", "space_group": "R-3", "property": "Seebeck coefficient against doping and temperature", "of": {"carriers": "electrons"}, "method": {"name": "Boltzmann equation at a constant relaxation time, on HSE06's bands with spin–orbit coupling, as our own script fitted them to its levels and r²SCAN's", "program": "The DFT code and BoltzTraP2 26.3.1", "known_error": "In our only tests with gaps over 1 eV in r²SCAN, on three oxides and TiCoSb, whose gaps reach 2.2 eV, it fell short of all 14 measured coefficients, typically by a third."}, "notes": ["BoltzTraP2 interpolated the bands from 119 k-points that symmetry leaves distinct, and misses further points near the edges by about 1 meV.", "Each mass is that of one parabolic band with as many electrons and the same conductivity or Seebeck coefficient.", "The values without an axis are for grains of all orientations side by side.", "While one sign of carrier conducts, the coefficient depends on how the relaxation time changes with energy, and not on its length. The second set of values has scattering in proportion to the density of states, which in doped crystals missed measurements by more, nearly always falling short, and sometimes had the wrong sign.", "The highest power factor is sought among the dopings of 10¹⁷ to 10²¹ per cm³ that give the coefficient the carriers' own sign, and leave the Fermi level within 0.5 eV of the gap.", "Doping only moves the Fermi level in the static crystal's bands, which is crude at 10²¹ per cm³. Phonon drag and polarons are left out, and whether the crystal can be so doped or so heated isn't calculated.", "The remaining notes are on the crystal's structure and ground state.", "With spin–orbit coupling a gap in r²SCAN is usually too narrow, so it needn't be nearer the real one than the gap without."], "caution": "Some of these results are doubtful; see the notes after them.", "values": {"net_doping_per_cm3": [1e+18, 1e+19, 1e+20, 1e+21], "seebeck_coefficient_microvolt_per_K": {"300 K": [-718, -520, -322, -124], "600 K": [-748, -549, -350, -143], "900 K": [-756, -557, -358, -149]}, "seebeck_coefficient_with_scattering_by_density_of_states_microvolt_per_K": {"300 K": [-675, -477, -280, -100], "600 K": [-740, -542, -344, -145], "900 K": [-758, -560, -361, -156]}, "seebeck_coefficient_by_axis_microvolt_per_K": {"a": {"300 K": [-720, -521, -323, -125], "600 K": [-748, -549, -350, -142], "900 K": [-755, -556, -357, -148]}, "c": {"300 K": [-715, -516, -318, -123], "600 K": [-748, -550, -351, -144], "900 K": [-758, -560, -360, -152]}}, "conductivity_over_relaxation_time_1e18_per_ohm_m_s": {"300 K": [0.0044, 0.044, 0.43, 3.5], "600 K": [0.0025, 0.025, 0.24, 2.1], "900 K": [0.0017, 0.017, 0.17, 1.4]}, "conductivity_over_relaxation_time_by_axis_1e18_per_ohm_m_s": {"a": {"300 K": [0.0049, 0.049, 0.48, 3.9], "600 K": [0.0028, 0.028, 0.27, 2.3], "900 K": [0.0019, 0.019, 0.19, 1.6]}, "c": {"300 K": [0.0034, 0.034, 0.33, 2.6], "600 K": [0.0019, 0.019, 0.19, 1.6], "900 K": [0.0013, 0.013, 0.13, 1.1]}}, "fermi_level_above_the_conduction_band_bottom_eV": {"300 K": [-0.17, -0.11, -0.05, 0.02], "600 K": [-0.38, -0.27, -0.15, -0.02], "900 K": [-0.61, -0.43, -0.25, -0.06]}, "conductivity_mass_in_electron_masses": {"300 K": [6.4, 6.4, 6.5, 8.1], "600 K": [11, 11, 12, 14], "900 K": [17, 17, 17, 20]}, "seebeck_mass_in_electron_masses": {"300 K": [5.7, 5.7, 5.6, 4.7], "600 K": [3.6, 3.6, 3.5, 2.8], "900 K": [2.5, 2.5, 2.5, 2.0]}, "highest_power_factor_over_relaxation_time_1e10_W_per_m_K2_s": {"300 K": 6.6, "600 K": 4.9, "900 K": 3.6}, "doping_at_that_power_factor_per_cm3": {"300 K": 5e+20, "600 K": 5e+20, "900 K": 6e+20}, "seebeck_coefficient_at_that_power_factor_microvolt_per_K": {"300 K": -190, "600 K": -200, "900 K": -204}, "gap_of_these_bands_eV": 3.39}, "structure": {"cell": {"a": 9.685, "c": 11.482}, "sites": [["Y", "18f", 0.0384, 0.2647, 0.2102], ["Bi", "3a", 0, 0, 0], ["Bi", "3b", 0, 0, 0.5], ["O", "18f", 0.023, 0.2253, 0.4017], ["O", "18f", 0.028, 0.1892, 0.8623]], "relaxed_in": "r²SCAN", "starting_structure": "a calculated one from the Alexandria database"}, "ground_state": {"method": "r²SCAN", "program": "dft", "energy_above_hull_meV_per_atom": 90, "magnetic_order": "none"}, "notes_on_the_results": {"notes": ["The electrons are so heavy that they may hop rather than move in bands, which the calculation assumes.", "The bands are r²SCAN's, corrected by a fit to HSE06's own levels at 36 k-points. Near the edges the fit misses a point that is left out of it by about 1 meV, on average.", "The bands have a gap of 3.39 eV, against a gap of 2.73 eV in r²SCAN with spin–orbit coupling.", "Within 0.3 eV of their bottom, the conduction bands have minima at the zone-boundary point k = (0.5, 0.5, 0) (3 valleys). Here k is in the reciprocal axes of the conventional cell. Valleys with a barrier of under 15 meV between them count as one.", "The remaining notes are on the crystal's structure and ground state.", "Without spin–orbit coupling, a wide gap in r²SCAN of an oxide of Bi is typically within about 10% of the measured edge of absorption."]}, "run_times": {"this_property": ["r²SCAN+SOC single point with band energies, 4 runs (20 atoms, 32 k-points): from 11 s (bands at 6 k-points) to 59 s (bands at 64 k-points) on 16 vCPUs (AMD EPYC), summing to 2.1 min.", "Gaussian-process model of a hybrid's correction to the bands, 3 runs: 1 s each on 4 vCPUs (AMD EPYC), summing to 3 s.", "HSE06+SOC single point with band energies, 5 runs (20 atoms, 3×3×3 k-mesh, bands at 6 k-points, light settings): 99 s to 2.1 min each on 32 vCPUs (AMD EPYC), summing to 9.1 min.", "BoltzTraP2, band interpolation and Boltzmann transport (20 atoms, 5 bands, 119 irreducible k-points): 3 s on 4 vCPUs (AMD EPYC).", "BoltzTraP2, band interpolation and search for valleys (20 atoms, 5 bands, 119 irreducible k-points): 2 s on 4 vCPUs (AMD EPYC).", "Together these used 5.4 vCPU-hours."]}}